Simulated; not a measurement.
{"formula": "CaMgIn4S8", "space_group": "R3m", "property": "band gap under pressure", "method": {"name": "r²SCAN, from cells of slightly less and more volume with the shape and atoms relaxed, at 0 K", "program": "dft", "known_error": "In our tests of r²SCAN on nine mostly stiff crystals without moments, the gap's dE/d ln V was on average 1.0 eV from the measured one and its dE/dP 7 meV per GPa, though a soft crystal's error per GPa can be many times that."}, "structure": {"cell": {"a": 7.781, "c": 18.93}, "sites": [["Ca", "3a", 0, 0, 0], ["Mg", "3a", 0, 0, 0.3747], ["In", "3a", 0, 0, 0.7592], ["In", "9b", 0.1617, 0.8383, 0.2141], ["S", "3a", 0, 0, 0.1391], ["S", "3a", 0, 0, 0.623], ["S", "9b", 0.1537, 0.8463, 0.4651], ["S", "9b", 0.1844, 0.8156, 0.9586]], "relaxed_in": "r²SCAN", "starting_structure": "a calculated one from the Alexandria database"}, "values": {"gap_slope_with_pressure_meV_per_GPa": 66.2, "gap_slope_with_log_volume_eV": -4.42, "least_direct_gap_slope_with_log_volume_eV": -4.42, "hydrostatic_bulk_modulus_GPa": 66.8}, "ground_state": {"method": "r²SCAN", "program": "dft", "energy_above_hull_meV_per_atom": 55, "band_gap_eV": 1.09, "magnetic_order": "none"}, "notes_on_the_results": {"notes": ["With 2% less and more volume (steps of 0.02 in ln V), and the shape and atoms relaxed, the pressure changes by +1.40 and −1.28 GPa, which is a bulk modulus of 66.8 GPa. Each 1% of volume changes a by 0.31% and c by 0.38%.", "The r²SCAN gap changes by +90 meV when squeezed and by −87 meV when stretched, so dE/d ln V is −4.42 eV and dE/dP is 66.2 meV per GPa.", "The gap stays direct, so the least direct gap has nearly the same slope.", "The remaining notes are on the crystal's structure and ground state.", "At its size, the gap in r²SCAN is typically 20 to 40% too narrow, by our tests, and can be under half the real one."]}, "run_times": {"this_property": ["r²SCAN relaxation in a fixed cell, 5 runs (14 atoms, 5×5×5 k-mesh): from 14 s (4 steps) to 17 s (5 steps) on 16 vCPUs (AMD EPYC), summing to 79 s.", "r²SCAN single point with band energies, 3 runs (14 atoms, 3×3×3 k-mesh, bands at 13 k-points): 9 to 15 s each on 4 vCPUs (AMD EPYC), summing to 36 s.", "Together these used 23 vCPU-minutes."]}}